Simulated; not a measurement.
{"formula": "AlNbO4", "space_group": "P2/c", "property": "electric field gradients and quadrupole couplings", "method": {"name": "r²SCAN", "program": "dft", "known_error": "In our tests on 74 crystals, 83 quadrupole couplings of various elements lay typically 10% from the measured ones, and within 25% four times in five, though small ones can be far off."}, "notes": ["The gradients are for atoms at rest. Vzz is the tensor's principal value of largest size. A coupling is the size of eQVzz/h, for the isotope's tabulated quadrupole moment Q (Stone, IAEA, INDC(NDS)-0833, 2021). A site's number counts its element's sites in the structure's order.", "The remaining notes are on the crystal's structure and ground state.", "In a wide-gap oxide of Ti, V, Nb, Ta, Mo or W, the gap in r²SCAN is typically 0 to 15% below the measured edge of absorption, by our tests."], "caution": "Some of these results are doubtful; see the notes after them.", "structure": {"cell": {"a": 4.542, "b": 5.45, "c": 4.867, "beta": 91.88}, "sites": [["Al", "2e", 0, 0.1572, 0.25], ["Nb", "2f", 0.5, 0.6894, 0.25], ["O", "4g", 0.2227, 0.11, 0.9299], ["O", "4g", 0.2665, 0.3817, 0.4137]], "relaxed_in": "r²SCAN", "starting_structure": "a calculated one from the Alexandria database"}, "values": {"sites": {"Al": {"Vzz_1e21_V_per_m2": 0.39, "asymmetry": 0.45, "Vzz_axis": "along b", "isotope": "27Al", "quadrupole_coupling_size_MHz": 1.38, "highest_NQR_line_MHz": 0.399}, "Nb": {"Vzz_1e21_V_per_m2": 11.7, "asymmetry": 0.17, "isotope": "93Nb", "quadrupole_coupling_size_MHz": 90.8, "highest_NQR_line_MHz": 15.1}, "O1": {"Vzz_1e21_V_per_m2": -2.77, "asymmetry": 0.05, "isotope": "17O", "quadrupole_coupling_size_MHz": 1.71, "highest_NQR_line_MHz": 0.514}, "O2": {"Vzz_1e21_V_per_m2": -4.44, "asymmetry": 0.95, "isotope": "17O", "quadrupole_coupling_size_MHz": 2.75, "highest_NQR_line_MHz": 0.734}}}, "ground_state": {"method": "r²SCAN", "program": "dft", "energy_above_hull_meV_per_atom": 15, "magnetic_order": "none"}, "notes_on_the_results": {"notes": ["By Löwdin's projections, Al's p orbital along the axis of Vzz holds 0.42 electrons, and the two across it 0.43 each on average. These counts move charge from anions to cations, so they compare only between sites with like neighbours, and to about 0.03 electron. In our tests an imbalance of under 0.2 electron followed the gradient poorly.", "Where the asymmetry is near 1, Vzz's sign and axis say little.", "The remaining notes are on the crystal's structure and ground state.", "The crystal lies 15 meV per atom above another structure of this formula, one from the Materials Project in space group C2/m."]}, "run_times": {"this_property": ["r²SCAN single point with electric field gradients (12 atoms, 320 k-points): 13 s on 4 vCPUs (AMD EPYC).", "r²SCAN single point (12 atoms, 320 k-points): 16 s on 4 vCPUs (AMD EPYC).", "Together these used 1.9 vCPU-minutes."]}}